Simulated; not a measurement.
{"formula": "U2Tc3Si5", "space_group": "P4/mnc", "property": "orbital make-up of the electronic states", "method": {"name": "r²SCAN, with Löwdin's projections of the states", "program": "our DFT code", "known_error": "In our tests on 61 crystals, our DFT code and VASP agreed within 0.05 eV on a centre and 1 point on a share nine times in ten, but another choice of orbitals often changes a share by 10 to 60% of itself, and typically moves a centre by 0.1 eV, or by 0.3 for an early metal's d and 0.7 for a metal's p."}, "notes": ["Our DFT code projects the states on free atoms' orbitals, made orthogonal by Löwdin's method, and our own script averages over energy, so counts and shares are approximate.", "A shell's centre is the mean energy of the middle 80% of its filled states, over all its element's atoms, and its marks are the means around their 10% and 90% points. Its count includes its share of the bonds, so a formally empty shell has one too.", "Energies are from the Fermi level, and states are counted down to −12 eV, or −17 for U 6d and Si 3p. A shell may have gaps between its marks, so its centre is a mean and needn't be a level. Weight in a distant band can pull a mark far out, and the centre too.", "In reality the 5f states of U are much changed by spin–orbit coupling and by correlation, which are left out, so their figures are only a rough guide.", "Densities of states are of both spins, and are converged to about 5%, except beside narrow peaks and in dips. Those at the Fermi level are averaged over about 0.1 eV, so beside a steep edge they take in its tail.", "The rest of the states lies in shells that aren't named, such as most elements' outer s, or in no orbital, as between the atoms. Most metals' empty p shells aren't projected on, so their neighbours' counts and shares take in part of that weight.", "The d shell of U is wide enough to take in part of the neighbours' states, so its weight in the filled states and at the Fermi level can be too high.", "The remaining notes are on the crystal's structure and ground state.", "A partly filled 5f shell has several states in r²SCAN, and a calculation can end in one that is up to 0.1 eV per atom above the lowest, with another gap and another ranking of the magnetic orders. In our tests, r²SCAN's volumes for metals with moments on uranium ran from 4% too small to 7% too large.", "DFT can miss strong correlation in the 5f bands of uranium, so the real states at the Fermi level may be quite different.", "r²SCAN can give a metal moments that are too large, or that the real one lacks, and can choose the wrong order."], "caution": "The crystal's structure or ground state is in some doubt; see the notes after the results.", "values": {"filled_shells": {"U 6d": {"electrons_per_atom": 3.0, "centre_eV": -3.25, "lower_mark_eV": -8.3, "upper_mark_eV": -0.7}, "U 5f": {"electrons_per_atom": 2.9, "centre_eV": -0.73, "lower_mark_eV": -2.5, "upper_mark_eV": -0.2}, "Tc 4d": {"electrons_per_atom": 6.3, "centre_eV": -2.61, "lower_mark_eV": -5.6, "upper_mark_eV": -0.7}, "Si 3p": {"electrons_per_atom": 2.6, "centre_eV": -3.79, "lower_mark_eV": -7.6, "upper_mark_eV": -1.2}}, "states_at_the_fermi_level_per_eV_per_atom": 0.69, "mean_states_per_eV_per_atom_in_ranges_from_the_fermi_level": {"−1.5 to 0 eV": 0.9, "−0.3 to 0 eV": 0.71, "0 to 0.3 eV": 0.65, "0 to 1.5 eV": 0.95}, "shares_at_the_fermi_level_percent": {"U 5f": 45, "Tc 4d": 34, "U 6d": 9, "Si 3p": 8, "the rest": 4}, "states_at_the_fermi_level_per_eV_per_atom_of_its_element": {"U 6d": 0.32, "U 5f": 1.54, "Tc 4d": 0.78, "Si 3p": 0.11}}, "structure": {"cell": {"a": 10.987, "c": 5.453}, "sites": [["U", "8h", 0.0742, 0.2357, 0], ["Tc", "4d", 0, 0.5, 0.25], ["Tc", "8h", 0.3561, 0.6236, 0], ["Si", "4e", 0, 0, 0.2459], ["Si", "8g", 0.1725, 0.6725, 0.25], ["Si", "8h", 0.1848, 0.4762, 0]], "relaxed_in": "r²SCAN", "starting_structure": "a calculated one from the Materials Project"}, "ground_state": {"method": "r²SCAN", "program": "our DFT code", "energy_above_hull_meV_per_atom": 0, "magnetic_order": "antiferromagnetic", "kind_of_order_is_decided_in_this_method": false}, "notes_on_the_results": {"notes": ["Within 1.5 eV of the Fermi level the density of states, per eV and atom and averaged over about 0.1 eV, is highest (1.82) at +1.25 eV. Within 1.5 eV of the Fermi level it is lowest (0.46) at +0.70 eV.", "The remaining notes are on the crystal's structure and ground state.", "Learned potentials relaxed some other structures of this formula and put them higher, and DFT didn't calculate them, so one may still be lower.", "The ground state's moments on uranium are the spins alone, without the orbital moments that spin–orbit coupling brings. The real moments on uranium, and their order, may be quite different, and in many such metals they vanish.", "The magnetic order is undecided, since the lowest states are too close to rank with confidence."]}, "run_times": {"this_property": ["Our DFT code, r²SCAN single point with density of states (40 atoms, 112 k-points, 432-point k-mesh for the density of states, spin-polarised): 9.5 min on 16 vCPUs (AMD EPYC)."]}}